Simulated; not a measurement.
{"formula": "Tl2Ca(SeO3)2", "space_group": "C2/m", "property": "band gap", "method": {"name": "HSE06, without phonons or spin–orbit coupling, but for the values that name the coupling", "program": "dft", "known_error": "In our tests on 150 semiconductors to which it gave 1 to 4 eV, HSE06 missed the measured gap by 0.3 eV on average, and was up to about 1 eV too narrow in ionic ones."}, "notes": ["HSE06's band edges were sought on its k-mesh, at points where the ground state's bands lie at or near their edges, and where its own levels pointed to a narrower gap. So a place that symmetry doesn't fix is usually taken from those bands, and is only rough.", "The change that spin–orbit coupling makes to the gap is from HSE06 made self-consistent with it.", "In our tests on 16 gaps under 4 eV, HSE06 with the coupling was 0.2 eV narrower than measured on average, and it can be 1 eV narrower in an ionic crystal.", "Coordinates of k are in the reciprocal axes of the conventional cell."], "caution": "The crystal's structure or ground state is in some doubt; see the notes after the results.", "structure": {"cell": {"a": 9.477, "b": 6.048, "c": 7.103, "beta": 110.21}, "sites": [["Tl", "4i", 0.2195, 0, 0.6612], ["Ca", "2a", 0, 0, 0], ["Se", "4i", 0.4093, 0, 0.2559], ["O", "4i", 0.2569, 0, 0.0442], ["O", "8j", -0.016, 0.2819, 0.7671]], "relaxed_in": "r²SCAN+rVV10", "starting_structure": "a calculated one from the Alexandria database"}, "values": {"band_gap_eV": 3.31, "gap_type": "indirect", "valence_top_at": "zone-boundary point k = (1, 0, 0)", "conduction_bottom_at": "zone-boundary point k = (1, 0, −0.5)", "least_direct_gap_eV": 3.68, "least_direct_gap_at": "near k = (1, 0, −0.08)", "band_gap_with_spin_orbit_eV": 3.19, "least_direct_gap_with_spin_orbit_eV": 3.54}, "ground_state": {"method": "r²SCAN+rVV10", "program": "dft", "energy_above_hull_meV_per_atom": 38, "band_gap_eV": 2.68, "band_gap_with_spin_orbit_eV": 2.55, "magnetic_order": "none"}, "notes_on_the_results": {"notes": ["The remaining notes are on the crystal's structure and ground state.", "The crystal's relaxation moved far from the starting structure."]}, "run_times": {"this_property": ["HSE06 single point with band energies, 2 runs (11 atoms, bands at 4 k-points): 10 s (18 k-points) and 19 s (48 k-points) on 16 vCPUs (Intel Xeon).", "HSE06+SOC single point with band energies (11 atoms, 18 k-points, bands at 4 k-points): 37 s on 16 vCPUs (AMD EPYC).", "Together these used 18 vCPU-minutes."]}}